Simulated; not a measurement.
{"material": "amorphous SiO₂/largely crystalline HfO₂ with an oxide layer of Po, at 3.6×10¹⁴ cations/cm²", "family": "thinner and thicker dipole layers between amorphous silica and largely crystalline hafnia", "design": {"dopant": "Po", "codopant": null, "share": 50, "cations": 4}, "added_cations_1e14_per_cm2": {"Po": 3.63}, "method": "Learned potentials made this structure. NEP89 quenched the two films, and PET-MAD relaxed them, and then, with every mass set to 25 u, melted the middle of the stack at 5000 K, held it at 3200 K for 4.5 ps, cooled it to 1400 K in 9 ps and then to 100 K, and relaxed it. r²SCAN at 500 eV (PAW, Γ point, dipole correction) then relaxed it for up to 12 steps, towards 0.12 eV/Å. Atoms tagged 0 stayed where the potentials put them, and those tagged 2 moved as one body. The undoped stacks' and crystalline oxides' values were calculated beforehand in the DFT code, with the same PAW files. A threshold shift is the vacuum step of a blank, which is the same stack with a layer of HfO₂, less this stack's. The blank's layer has as many cations as this one. What HSE06 adds to the blank is taken from a blank with eight. No cell was tested for whether bonds still join the silica to the hafnia.", "check_against_measurements": "At this dose the method failed its check. With La, Al and Y, mean shifts from the blank were 0.165 V off, where predicting no shift gives 0.166, though the three came out in the measured order. From the stack with no layer, which wasn't the check's zero, they were 0.05 V off. The measured values were interpolated or scaled from other doses, and the other elements and quantities are unchecked at this one. No measured shift was compared for Po.", "limits": "There is no silicon channel, gate metal or fixed charge, and the layer was put at the interface by hand. The potentials have no explicit long-range electrostatics. PET-MAD's energies favour large dipoles more than r²SCAN's do, so it probably exaggerates differences between layers. The slab's free faces can set its gap. The melt's height is fixed by an assumed volume for each oxide, which the added thickness mostly repeats.", "note": "This is one small glass. Its step scatters from glass to glass by 0.6 to 1.2 V, depending on the layer, so only the mean of many is a prediction. A state's shares are as the DFT code divides it among the atoms, and another division would give other shares.", "zero_of_the_shifts": "The blank only adds HfO₂ to HfO₂, which should shift nothing, yet its vacuum step lies 0.21 ± 0.05 V from that of the stack with no layer, for an unknown cause. So the zero of these shifts is unsure by about that much, and those from the blank were mostly more negative than the measured ones.", "threshold_shift_of_all_cells_V": {"mean": -0.795, "standard_error": 0.072, "cells": 125, "mean_from_the_stack_with_no_layer": -0.567}, "r2SCAN": {"vacuum_step_hafnia_less_silica_eV": -0.804, "slab_gap_eV": 1.695, "highest_filled_state_shares": {"Si": 0.0, "O": 0.94, "Hf": 0.06, "Po": 0.0}, "lowest_empty_state_shares": {"Si": 0.02, "O": 0.44, "Hf": 0.0, "Po": 0.54}, "threshold_shift_V": -0.782, "largest_force_left_eV_per_angstrom": 0.246, "dopants": {"Po": {"effective_coordination_number": 3.54, "oxygen_bond_angstrom": 2.052, "share_of_its_oxygens_on_Si": 0.67, "share_of_its_oxygens_on_Hf": 0.33}}, "Si_O_Si_bridges": 42, "oxygens_on_one_Si": 12, "O_O_bonds": 0}, "structure_from_the_learned_potentials": {"cell_angstrom": [10.5, 10.5, 28.0], "elements": "Si Si Si Si O Si O O O O O O O O Si O Si O O O O Si Si O Si O Si Si O Si O Si O O Si O O Si Si O Si O O O Si O Si O O O O O O O O Si O O O Si O O O O O O Si O O O Si O O O O Hf Hf Hf O O Hf O Hf O Hf O O Hf O O Hf Hf O O Hf Hf O O Hf Hf O O O O Hf O O Hf O Hf O O Hf O O O O O O O Hf O O O O Hf Hf O O O O O Hf Hf O O O O O O O O Hf Hf O O Po O O Po O O Po Po O O", "tags": "101101010100101010011001100100000010100100011100110111110010110101011110122222222111122111122121111111221112212121212212111211212211122212122222111111111111", "positions_angstrom": [[6.033, 8.463, 14.916], [0.029, 0.477, 6.194], [4.46, 10.017, 12.836], [2.025, 1.321, 10.079], [0.359, 4.674, 5.554], [1.357, 9.313, 13.224], [9.82, 3.483, 7.577], [0.896, 2.527, 13.253], [0.684, 6.24, 7.764], [0.633, 1.044, 10.878], [0.181, 1.954, 5.542], [3.672, 9.9, 7.846], [0.254, 7.157, 10.08], [10.15, 7.222, 5.566], [4.503, 4.064, 9.426], [7.643, 7.976, 5.643], [10.405, 5.918, 9.123], [6.54, 6.491, 7.442], [8.519, 3.264, 5.274], [6.29, 0.38, 17.088], [2.84, 8.257, 9.705], [5.299, 6.483, 8.453], [2.772, 0.63, 7.244], [4.233, 3.571, 12.978], [0.1, 1.389, 12.365], [7.267, 3.893, 7.496], [9.726, 9.904, 8.715], [5.093, 2.564, 12.012], [4.418, 3.445, 7.945], [9.18, 8.419, 6.07], [9.658, 9.838, 5.394], [4.358, 3.107, 6.375], [4.987, 6.878, 5.363], [2.139, 1.494, 8.472], [1.912, 4.322, 10.679], [1.559, 10.446, 6.402], [4.292, 8.104, 18.822], [0.732, 6.16, 6.134], [6.57, 6.749, 5.853], [5.285, 7.93, 9.22], [3.713, 6.039, 6.026], [9.44, 8.628, 7.689], [3.912, 6.239, 7.63], [4.804, 9.011, 11.604], [3.912, 9.534, 9.451], [2.292, 2.76, 10.786], [8.556, 4.02, 8.451], [9.779, 0.637, 7.638], [5.856, 7.067, 14.108], [1.824, 4.966, 12.2], [2.232, 6.563, 5.633], [3.102, 0.171, 10.395], [5.598, 5.272, 9.486], [1.27, 8.633, 11.793], [8.296, 3.21, 9.869], [1.312, 8.384, 10.212], [7.074, 5.351, 5.203], [8.817, 5.601, 8.774], [0.528, 4.61, 9.901], [9.993, 3.36, 5.965], [3.163, 4.895, 9.856], [2.952, 9.718, 13.463], [3.708, 4.437, 5.678], [0.674, 9.596, 9.337], [3.584, 1.677, 6.286], [4.872, 2.876, 10.436], [7.146, 3.866, 5.871], [5.498, 10.317, 9.543], [8.657, 4.502, 12.191], [8.498, 9.98, 9.766], [8.199, 3.113, 11.51], [5.812, 2.971, 5.641], [4.669, 1.07, 12.441], [0.748, 6.703, 22.744], [7.752, 6.703, 22.737], [4.251, 0.084, 21.267], [6.0, 2.748, 22.367], [7.751, 0.086, 21.268], [6.001, 4.219, 20.974], [9.503, 6.748, 20.782], [9.5, 2.748, 22.374], [4.182, 5.575, 19.18], [7.868, 9.784, 17.281], [7.824, 0.33, 19.163], [0.696, 4.312, 17.342], [6.002, 6.747, 20.781], [9.502, 4.219, 20.983], [7.65, 4.316, 17.358], [3.184, 6.03, 16.911], [7.711, 4.423, 15.286], [9.475, 1.831, 18.684], [7.751, 5.334, 21.264], [7.747, 3.896, 22.794], [7.436, 8.741, 15.592], [0.751, 5.336, 21.27], [10.099, 6.934, 15.316], [4.873, 8.338, 16.119], [2.132, 0.575, 17.027], [9.514, 7.05, 18.629], [2.558, 1.676, 18.62], [0.823, 5.626, 18.912], [5.93, 3.16, 17.092], [2.498, 1.499, 20.784], [2.5, 9.472, 20.983], [2.599, 7.137, 18.716], [9.501, 3.275, 17.129], [4.212, 2.888, 18.907], [0.749, 0.086, 21.27], [6.003, 1.496, 20.784], [5.939, 7.041, 18.734], [2.497, 6.75, 20.786], [9.781, 8.332, 16.848], [4.251, 5.335, 21.266], [5.987, 5.706, 17.26], [4.252, 6.701, 22.74], [9.087, 1.88, 12.128], [9.5, 9.47, 20.978], [4.252, 3.894, 22.792], [4.219, 0.445, 19.174], [6.002, 9.468, 20.977], [5.935, 1.59, 18.609], [0.78, 8.194, 18.954], [7.87, 5.613, 19.091], [0.75, 1.454, 22.745], [9.559, 0.431, 17.16], [0.762, 9.761, 17.524], [2.501, 2.748, 22.37], [9.51, 5.823, 17.0], [7.749, 9.145, 22.795], [0.748, 9.146, 22.795], [0.732, 0.364, 19.197], [7.671, 8.137, 18.508], [4.352, 4.322, 17.56], [2.5, 7.998, 22.371], [4.251, 9.143, 22.794], [0.751, 3.896, 22.797], [7.697, 2.844, 18.826], [7.751, 1.453, 22.744], [2.115, 8.244, 16.879], [4.25, 1.452, 22.739], [2.501, 4.221, 20.981], [9.5, 1.499, 20.788], [6.001, 7.997, 22.367], [9.5, 7.997, 22.368], [0.95, 8.252, 14.392], [0.933, 5.346, 15.265], [2.258, 3.873, 13.854], [8.766, 6.679, 13.95], [5.545, 9.712, 13.992], [6.667, 8.998, 10.438], [2.548, 3.464, 16.936], [0.81, 2.867, 18.809], [7.257, 5.357, 13.612], [3.206, 7.423, 15.411], [0.32, 0.062, 13.282], [6.703, 2.795, 12.147]]}, "structure_after_r2SCAN": {"cell_angstrom": [10.5, 10.5, 28.0], "elements": "Si Si Si Si O Si O O O O O O O O Si O Si O O O O Si Si O Si O Si Si O Si O Si O O Si O O Si Si O Si O O O Si O Si O O O O O O O O Si O O O Si O O O O O O Si O O O Si O O O O Hf Hf Hf O O Hf O Hf O Hf O O Hf O O Hf Hf O O Hf Hf O O Hf Hf O O O O Hf O O Hf O Hf O O Hf O O O O O O O Hf O O O O Hf Hf O O O O O Hf Hf O O O O O O O O Hf Hf O O Po O O Po O O Po Po O O", "tags": "101101010100101010011001100100000010100100011100110111110010110101011110122222222111122111122121111111221112212121212212111211212211122212122222111111111111", "positions_angstrom": [[6.482, 8.628, 14.647], [0.029, 0.477, 6.194], [4.621, 10.195, 12.805], [2.072, 1.352, 10.084], [0.359, 4.674, 5.554], [1.55, 9.397, 13.171], [9.82, 3.483, 7.577], [0.83, 2.631, 13.165], [0.684, 6.24, 7.764], [0.689, 1.048, 10.878], [0.181, 1.954, 5.542], [3.672, 9.9, 7.846], [0.292, 7.168, 10.08], [10.15, 7.222, 5.566], [4.523, 4.081, 9.415], [7.643, 7.976, 5.643], [10.415, 5.922, 9.129], [6.54, 6.491, 7.442], [8.519, 3.264, 5.274], [6.791, 0.494, 16.82], [2.892, 8.29, 9.712], [5.299, 6.483, 8.453], [2.772, 0.63, 7.244], [4.397, 3.783, 12.977], [0.134, 1.403, 12.362], [7.267, 3.893, 7.496], [9.726, 9.904, 8.715], [5.203, 2.742, 12.031], [4.418, 3.445, 7.945], [9.18, 8.419, 6.07], [9.658, 9.838, 5.394], [4.358, 3.107, 6.375], [4.987, 6.878, 5.363], [2.139, 1.494, 8.472], [1.942, 4.354, 10.666], [1.559, 10.446, 6.402], [4.785, 8.214, 18.577], [0.732, 6.16, 6.134], [6.57, 6.749, 5.853], [5.309, 7.911, 9.245], [3.713, 6.039, 6.026], [9.44, 8.628, 7.689], [3.912, 6.239, 7.63], [4.915, 9.143, 11.594], [3.948, 9.572, 9.44], [2.338, 2.79, 10.787], [8.556, 4.02, 8.451], [9.779, 0.637, 7.638], [6.39, 7.33, 13.688], [1.912, 5.001, 12.173], [2.232, 6.563, 5.633], [3.178, 0.224, 10.386], [5.622, 5.281, 9.48], [1.362, 8.7, 11.759], [8.323, 3.165, 9.828], [1.351, 8.402, 10.188], [7.074, 5.351, 5.203], [8.817, 5.601, 8.774], [0.553, 4.621, 9.889], [9.993, 3.36, 5.965], [3.181, 4.912, 9.818], [3.118, 9.868, 13.4], [3.708, 4.437, 5.678], [0.687, 9.596, 9.315], [3.584, 1.677, 6.286], [4.934, 2.932, 10.442], [7.146, 3.866, 5.871], [5.557, 10.307, 9.462], [8.908, 4.473, 12.053], [8.508, 9.975, 9.77], [8.307, 3.096, 11.467], [5.812, 2.971, 5.641], [4.761, 1.248, 12.442], [1.263, 6.812, 22.491], [8.266, 6.811, 22.484], [4.766, 0.192, 21.013], [6.515, 2.857, 22.114], [8.265, 0.194, 21.015], [6.515, 4.328, 20.721], [10.017, 6.856, 20.528], [10.014, 2.856, 22.12], [4.682, 5.683, 18.904], [8.359, 9.889, 17.002], [8.342, 0.426, 18.888], [1.182, 4.394, 17.19], [6.516, 6.855, 20.528], [10.016, 4.328, 20.73], [8.138, 4.412, 17.149], [3.611, 6.123, 16.628], [8.254, 4.606, 15.09], [9.957, 1.914, 18.44], [8.266, 5.442, 21.011], [8.261, 4.004, 22.541], [7.918, 8.949, 15.244], [1.266, 5.444, 21.016], [10.453, 6.974, 15.112], [5.432, 8.301, 15.904], [2.602, 0.693, 16.754], [9.994, 7.178, 18.412], [3.063, 1.759, 18.373], [1.336, 5.742, 18.704], [6.425, 3.26, 16.842], [3.012, 1.608, 20.531], [3.014, 9.58, 20.73], [3.093, 7.262, 18.498], [9.993, 3.362, 16.903], [4.699, 3.004, 18.643], [1.263, 0.194, 21.017], [6.517, 1.605, 20.531], [6.417, 7.132, 18.478], [3.011, 6.859, 20.533], [10.232, 8.418, 16.61], [4.765, 5.443, 21.012], [6.47, 5.8, 16.989], [4.767, 6.809, 22.486], [9.089, 1.793, 12.078], [10.014, 9.579, 20.725], [4.766, 4.002, 22.539], [4.721, 0.556, 18.898], [6.516, 9.577, 20.724], [6.426, 1.694, 18.35], [1.265, 8.301, 18.693], [8.357, 5.727, 18.842], [1.264, 1.562, 22.491], [10.05, 0.533, 16.89], [1.244, 9.874, 17.254], [3.015, 2.856, 22.117], [10.008, 5.907, 16.815], [8.264, 9.253, 22.541], [1.262, 9.254, 22.542], [1.242, 0.462, 18.93], [8.137, 8.235, 18.214], [4.828, 4.418, 17.288], [3.014, 8.107, 22.118], [4.766, 9.251, 22.54], [1.265, 4.005, 22.544], [8.19, 2.946, 18.599], [8.265, 1.562, 22.49], [2.669, 8.42, 16.658], [4.764, 1.56, 22.486], [3.015, 4.329, 20.728], [10.014, 1.608, 20.534], [6.515, 8.105, 22.114], [10.014, 8.106, 22.114], [1.316, 8.278, 14.317], [1.332, 5.376, 15.024], [2.326, 3.854, 13.78], [9.203, 6.766, 13.655], [5.768, 9.896, 13.896], [6.689, 9.012, 10.403], [3.005, 3.571, 16.685], [1.298, 2.968, 18.606], [7.662, 5.483, 13.444], [3.686, 7.563, 15.222], [0.457, 0.093, 13.291], [6.813, 2.96, 12.137]]}, "run_times": ["melt and quench of 2 cells with the learned potential PET-MAD, 64 runs (156 atoms): 1,996 to 5,693 s each on 4 vCPUs (AMD EPYC, Intel Xeon).", "r²SCAN relaxation, 128 runs (156 atoms): 351 to 2,498 s each on 16 vCPUs (AMD EPYC, Intel Xeon).", "HSE06 single point, 4 runs (156 atoms): 860 to 1,402 s each on 16 vCPUs (AMD EPYC, Intel Xeon)."]}